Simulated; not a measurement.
{"formula": "YCu3Si2", "space_group": "C2/m", "property": "relaxed structure and formation energy", "method": {"name": "r²SCAN", "program": "dft", "known_error": "On alloys and other crystals with few anions or none in our tests, it missed measured formation enthalpies by 0.05 eV per atom and volumes by 1.5% on average. Its competing phases and elements may have used any of our builds. Put on one zero, their energies agreed within 0.13 meV per atom in nine of ten, but about one magnetic run in fifty ended in another state."}, "notes": ["A learned potential took the relaxation's first steps, and DFT finished it. No distortion of lower symmetry was looked for, except any that an order of spins or orbitals brings, so the crystal may be unstable against one.", "The hull is built from a list of measured and predicted phases of these elements, in the same method. Most of those were relaxed by a learned potential and then loosely by DFT, which in a few left the potential's cell as it was.", "In our tests the cohesive energies of 22 transition metals missed by 0.4 eV per atom on average, and a compound carries its elements' errors in proportion.", "The states at the Fermi level are averaged over about 0.1 eV.", "A label such as Cu1 counts that element's sites, in the structure's order.", "The formation energy is relative to hcp Y (ferromagnetic in r²SCAN, unlike the real metal; the moments lower that metal by about 40 meV per Y atom), fcc Cu and diamond Si.", "Our list of phases has no other structure of this formula, so none was compared."], "structure": {"cell": {"a": 14.559, "b": 3.89, "c": 7.098, "beta": 115.2}, "sites": [["Y", "4i", 0.1513, 0, 0.0706], ["Cu", "4i", 0.0365, 0, 0.3699], ["Cu", "4i", 0.3152, 0, 0.5513], ["Cu", "4i", 0.4044, 0, 0.3238], ["Si", "4i", 0.1906, 0, 0.6825], ["Si", "4i", 0.4805, 0, 0.8247]], "relaxed_in": "r²SCAN", "before_relaxation": {"source": "a calculated one from the Alexandria database", "space_group": "C2/m", "cell": {"a": 14.61, "b": 3.924, "c": 7.161, "beta": 115.27}, "sites": [["Y", "4i", 0.1507, 0, 0.0699], ["Cu", "4i", 0.037, 0, 0.37], ["Cu", "4i", 0.3153, 0, 0.5512], ["Cu", "4i", 0.402, 0, 0.3159], ["Si", "4i", 0.1913, 0, 0.6856], ["Si", "4i", 0.4805, 0, 0.826]]}}, "values": {"formation_energy_eV_per_atom": -0.471, "energy_above_hull_meV_per_atom": 56, "cohesive_energy_eV_per_atom": 4.66, "band_gap_eV": 0.0, "states_at_fermi_level_per_eV_per_atom": 0.25, "unenhanced_sommerfeld_coefficient_mJ_per_K2_per_mol_of_atoms": 0.6, "density_g_per_cm3": 6.13, "volume_Å3_per_atom": 15.16, "magnetic_order": "none", "dimensions_of_bonding": 3, "is_polar": false, "nearest_neighbours_Å": {"Si–Si": 2.3, "Cu–Si": 2.33, "Y–Si": 2.95}, "neighbours": {"Y": "7 Si (2 at 2.95, 3 at 3.04 and 2 at 3.05 Å) and 8 Cu at 3.16 to 3.34 Å", "Cu1": "3 Si (2 at 2.34 and 1 at 2.39 Å), 7 Cu at 2.49 to 2.78 Å and 2 Y at 3.16 and 3.22 Å [1 more Si at 3.17 Å]", "Cu2": "4 Si (1 at 2.36, 1 at 2.37 and 2 at 2.53 Å), 5 Cu (1 at 2.47, 2 at 2.60 and 2 at 2.78 Å) and 3 Y (2 at 3.18 and 1 at 3.23 Å)", "Cu3": "3 Si (1 at 2.33 and 2 at 2.38 Å), 6 Cu at 2.47 to 2.84 Å and 3 Y (2 at 3.22 and 1 at 3.34 Å) [1 more Si at 3.24 Å]", "Si1": "6 Cu at 2.37 to 2.53 Å and 3 Y (2 at 2.95 and 1 at 3.04 Å)", "Si2": "1 Si at 2.30 Å, 4 Cu (1 at 2.33, 2 at 2.34 and 1 at 2.36 Å) and 4 Y (2 at 3.04 and 2 at 3.05 Å)"}, "shortest_distances_of_other_pairs_Å": {"Y–Y": 3.89}, "lowest_mixture_of_other_formulas": [{"formula": "YCu2Si2", "space_group": "I4/mmm", "share_of_atoms": 0.833, "formation_energy_eV_per_atom": -0.632, "structure_is_from": "the Materials Project"}, {"formula": "Cu", "share_of_atoms": 0.167}], "energy_above_that_mixture_meV_per_atom": 56}, "notes_on_the_results": {"notes": ["No lower state came from starting with parallel spins.", "Its electrons could fill whole bands, but these overlap the next by at least 1.81 eV."]}, "run_times": {"relaxation_and_ground_state": ["The learned potential PET-MAD, first guess at the structure, which DFT may not use (12 atoms): 14 s on 4 vCPUs (AMD EPYC).", "r²SCAN single point, 2 runs (12 atoms): 14 s (48 k-points, spin-polarised) and 14 s (200 k-points, light settings) on 4 vCPUs (AMD EPYC).", "r²SCAN single point, 3 runs (12 atoms): from 8 s (200 k-points, spin-polarised, light settings) to 21 s (525 k-points) on 16 vCPUs, summing to 40 s.", "r²SCAN relaxation, 2 runs (12 atoms): 17 s (240 k-points, 5 steps) and 22 s (525 k-points, 4 steps) on 16 vCPUs (AMD EPYC).", "r²SCAN single point with band energies (12 atoms, 240 k-points, bands at 372 k-points): 19 s on 16 vCPUs (AMD EPYC).", "Together these used 29 vCPU-minutes."]}}